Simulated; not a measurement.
{"formula": "SrTaRh2", "space_group": "P4/mmm", "property": "electric field gradients and quadrupole couplings", "method": {"name": "r²SCAN", "program": "dft", "known_error": "In our tests on 74 crystals, 83 quadrupole couplings of various elements lay typically 10% from the measured ones, and within 25% four times in five, though small ones can be far off."}, "notes": ["The gradients are for atoms at rest. Vzz is the tensor's principal value of largest size. A coupling is the size of eQVzz/h, for the isotope's tabulated quadrupole moment Q (Stone, IAEA, INDC(NDS)-0833, 2021).", "Spin–orbit coupling is left out, which can move the gradients at and beside Ta. In our tests it moved some heavy elements' by next to nothing, and Bi's in Bi₂Se₃ by over half."], "caution": "Some of these results are doubtful; see the notes after them.", "structure": {"cell": {"a": 3.196, "c": 7.633}, "sites": [["Sr", "1a", 0, 0, 0], ["Ta", "1b", 0, 0, 0.5], ["Rh", "2h", 0.5, 0.5, 0.312]], "relaxed_in": "r²SCAN", "starting_structure": "a calculated one from the Alexandria database"}, "values": {"sites": {"Sr": {"Vzz_1e21_V_per_m2": -13.7, "asymmetry": 0.0, "Vzz_axis": "along c", "isotope": "87Sr", "quadrupole_coupling_size_MHz": 101, "highest_NQR_line_MHz": 16.8}, "Ta": {"Vzz_1e21_V_per_m2": 5.02, "asymmetry": 0.0, "isotope": "181Ta", "quadrupole_coupling_size_MHz": 385, "highest_NQR_line_MHz": 82.5}, "Rh": {"Vzz_1e21_V_per_m2": -6.11, "asymmetry": 0.0}}}, "ground_state": {"method": "r²SCAN", "program": "dft", "energy_above_hull_meV_per_atom": 97, "magnetic_order": "none"}, "notes_on_the_results": {"notes": ["At Ta and Rh, a coarser mesh of k-points may change the gradient by up to a quarter, or by 0.04 × 10²¹ V/m² where it is small."]}, "run_times": {"this_property": ["r²SCAN single point with electric field gradients (4 atoms, 12,500 k-points): 22 s on 16 vCPUs (Intel Xeon).", "r²SCAN single point with electric field gradients (4 atoms, 5,054 k-points): 37 s on 4 vCPUs (Intel Xeon).", "Together these used 8.3 vCPU-minutes."]}}